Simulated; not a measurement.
{"step": "Ru(Me-amd)2(CO)2* → Ru(Me-amd)(CO)2* + Me-amd*", "covered_by": "CH3*, 8 in the cell, or 5.0 a nm²", "abbreviations": {"Me-amd": "N,N'-dimethylacetamidinate, C4H9N2"}, "face": "Ru(0001)", "about": "Part of a network of reactions for the thermal atomic layer deposition of Ru on itself. The slab was cut from the crystal at rev-vdW-DF2's lattice (a = 2.711, c = 4.276 Å), and is 6.4 Å thick, with its lowest 50% of atoms held. In rev-vdW-DF2's tests of this slab with Cl, CO and an adatom, a finer k-mesh than the energies' moved an energy of adsorption by up to 0.01 eV (0.5%), a wider cell (where the site was the same) by 0.01 eV (0.6%), and more held layers by 0.07 eV (3.3%), where the percentages are of those energies' mean size.", "method": "Plane-wave PAW DFT in our DFT code. rev-vdW-DF2 made the structures and vibrations, from starts that learned potentials proposed, and r²SCAN+rVV10, optB88-vdW and RPBE are single points on those structures. optB88-vdW is close kin to rev-vdW-DF2, so their agreement shows little. RPBE has no dispersion, so it binds large fragments too weakly, to the slab and to each other. A star marks what is adsorbed. Energies are electronic, with no zero-point energy unless they say so. PET-MAD ran with D3 dispersion. The slab is Ru100, with its lowest 50 atoms held, in a cell of 1.59 nm² by 27.5 Å, with a dipole correction. Its k-mesh is 2×2 shifted for structures and 3×3 shifted for energies, which are extrapolated from a Gaussian smearing of 0.2 eV. Each energy had a search for lower electronic states. rev-vdW-DF2's also tested for a magnet, and the other methods have spin only where it found one. In a bond or a structure the slab's atoms are marked (s) and the layer's (l), and z is from the slab's highest atom under the layer alone. Atoms count as bonded within 1.22 times the sum of their covalent radii plus 0.1 Å, and hollows of different stacking aren't told apart. Wavenumbers are with the slab held still, so by the reduced mass the stretch of a bond to one of its atoms is too low, by up to about half where that atom is much the lighter. The layer is held still too, so the stretch of a heavy atom's bond to one of its light atoms can be several times too low. The layer's copies are spectators, and whatever the equation names is added to them. Every structure has that same count, which stay whole on the slab but are arranged anew, and its energy is taken against the layer alone, as its own search arranged it, which needn't be the lowest way. What is added can squeeze the spectators into the rest of a small cell, which can cost more than on a wide face at this coverage. Only a metal atom that is added, bare or in a complex, may bond to spectators, and not if one of its ligands is their like. Any other bond to one counts as another species, and so as another step. Whether such a layer would form, or last at a process's temperature, isn't tested here. Each reactant and product is at its lowest found, in a cell of its own with the whole layer. But Ru(Me-amd)2(CO)2* was sought by landing the free molecule, so a lower form may lie behind a barrier. A path may pass through such a form, and the values still count from the given one.", "the_layer_alone_in_rev-vdW-DF2": {"copies_by_their_bonds": {"C to 3 Ru": 8}}, "search": "The learned potential PET-MAD began 32 scans, tried tops in 144 further arrangements of the spectators, and refined the lowest. A further search put DFT's top on the clean face among the spectators. DFT tried only the lowest few paths, and a lower one may exist. Moves between sites, of the spectators too, are taken to be faster than the step.", "known_errors": ["Against 15 barriers of small molecules on Ru, Rh, Ir and NiAl, derived from measurements (three are those of functionals that match molecular beams, one of them RPBE), the mean absolute error was 0.41 eV (46% of the mean size) in rev-vdW-DF2, 0.50 (55%) in r²SCAN+rVV10, 0.35 (39%) in optB88-vdW and 0.16 (18%) in RPBE. On average rev-vdW-DF2 put the 7 from the gas 0.56 eV (77%) too low, the 5 splittings on the surface 0.29 eV (31%) too low and the 3 recombinations 0.28 eV (22%) too high. In rev-vdW-DF2, 29 differences between them of over 0.2 eV (0.87 on average) were 58% off, and 86% had the right sign. So rev-vdW-DF2 missed our pass mark (0.2 eV and 25%, with differences under 50% off and 85% right in sign). RPBE met it. Trends between faces are barely tested. No measured case had a halogen, a precursor or a large ligand, or was on Mo or a silicide.", "In all 26 whole reactions that were checked against tabulated enthalpies (of metal halides, carbonyls and RuO₄), all four methods put the way from the gaseous precursor to the film too far uphill, by a mean 1.6 to 1.9 eV a molecule (47% to 57% of the mean size). Their spread doesn't show this error, and how it's shared among the steps is unknown.", "That check is of clean faces. Among spectators only two values were checked, water's binding among O on Ru and CO's barrier to burning among O on Rh (with 0.44 of a layer, against the measured 0.5), and the mean absolute error was 0.18 eV (20% of the mean size) in rev-vdW-DF2, 0.33 (37%) in r²SCAN+rVV10, 0.18 (21%) in optB88-vdW and 0.27 (30%) in RPBE. These are too few for a pass.", "A lower arrangement may exist. A fragment that is no step's reactant has seldom had such a start.", "Of 161 random states and tops on covered faces, a search twice as long from another seed found one lower by over 0.1 eV for 29 (18%), by 1.12 eV at most, and only a higher one for 25. It found one for 1 of the 2 that had none.", "In 14 random cases with no spin in the narrower cells, VASP's r²SCAN+rVV10 gave the saddles' heights over their two ends within 0.008 eV of this program's on average (1.0% of their mean size), and 0.04 eV at worst."], "outcome": "The top is a saddle that was converged on DFT's forces, with a negative curvature along its mode. DFT relaxations from its two sides gave the structures before and after it. Those could stop at 0.05 eV/Å, so either may be a shelf and no true minimum. It's the highest point of a path of several stages, not all of which DFT followed.", "top_above_the_reactants_eV": {"covered": {"rev-vdW-DF2": 0.6, "r²SCAN+rVV10": 0.56, "optB88-vdW": 0.52, "RPBE": 0.48, "range": "0.12 eV, 22% of their mean size (0.08 eV without RPBE)"}, "clean": {"rev-vdW-DF2": 0.33, "r²SCAN+rVV10": 0.4, "optB88-vdW": 0.22, "RPBE": -0.04}}, "top_above_the_free_molecule_eV": {"covered": {"rev-vdW-DF2": -1.55, "r²SCAN+rVV10": -2.07, "optB88-vdW": -1.92, "RPBE": 2.18, "range": "4.25 eV, 220% of their mean size (0.52 eV without RPBE)", "signs": "differ, but only by RPBE's"}, "clean": {"rev-vdW-DF2": -4.39, "r²SCAN+rVV10": -5.13, "optB88-vdW": -4.39, "RPBE": -0.83}}, "rise_of_the_top_from_the_clean_face_eV": {"rev-vdW-DF2": 2.84, "r²SCAN+rVV10": 3.06, "optB88-vdW": 2.47, "RPBE": 3.01, "range": "0.59 eV, 21% of their mean size (0.59 eV without RPBE)", "signs": "agree"}, "rates": {"about": "By transition-state theory, at kT/h over the highest in free energy of the top and the two sides, with no tunnelling, diffusion or count of equivalent paths. Where two fragments meet, a constant is per site, and is to be multiplied by both coverages. The adsorbate's atoms vibrate harmonically on a rigid slab, with imaginary modes and those under 50 cm⁻¹ raised to that, which understates the entropy of what is loosely bound. They leave out the layer's own vibrations and the entropy of its arrangements. The products apart have no energy here, so no rise to them is counted.", "°C": [200, 300, 400], "forward": {"rev-vdW-DF2_zero_point_change_to_the_top_eV": -0.01, "rev-vdW-DF2_prefactor_over_the_top_at_300_°C_per_s": "1.2e+13", "log10_rate_constant_per_s": {"rev-vdW-DF2": [6.8, 7.9, 8.7], "r²SCAN+rVV10": [7.2, 8.2, 9.0], "optB88-vdW": [7.6, 8.6, 9.3], "RPBE": [8.0, 9.0, 9.6], "range": [1.2, 1.1, 0.9], "range_without_RPBE": [0.8, 0.7, 0.6]}}, "from_the_gas": {"about": "Of an ideal gas that is trapped at every collision, and then either leaves or takes this step, on 15 sites a nm². It assumes a free way to where the path begins, which may be a ready hole in the layer, so the real chance may be orders of magnitude lower.", "collisions_per_site_and_s_at_10_Pa": [4500.0, 4100.0, 3700.0], "log10_chance_per_collision_if_the_way_in_is_free": {"rev-vdW-DF2": [0.0, 0.0, -0.2], "r²SCAN+rVV10": [0.0, 0.0, 0.0], "optB88-vdW": [0.0, 0.0, 0.0], "RPBE": [-34.7, -30.6, -27.6], "range": [34.7, 30.6, 27.6], "range_without_RPBE": [0.0, 0.0, 0.2]}}}, "in_rev-vdW-DF2": {"apart": {"Ru(Me-amd)2(CO)2*": "Ru to 3 Ru; N to 1 Ru; C to 3 Ru (×2); O to 1 Ru (×2)"}, "along_the_path": {"before": {"eV_against_the_top_on_the_structures_mesh": -0.04, "parting_Ru1–N21_Å": 2.32, "bonded": "Ru to 3 Ru; N to 1 Ru (×2); C to 3 Ru (×2); O to 1 Ru (×2)"}, "top": {"eV_against_the_top_on_the_structures_mesh": 0.0, "parting_Ru1–N21_Å": 2.61, "bonded": "Ru to 3 Ru; N to 1 Ru (×2); C to 3 Ru (×2); O to 1 Ru (×2)"}, "after": {"eV_against_the_top_on_the_structures_mesh": -0.61, "parting_Ru1–N21_Å": 3.8, "bonded": "Ru to 3 Ru; N to 1 Ru (×2); C to 3 Ru (×2); O to 1 Ru (×2)"}}, "at_the_top": {"bonds_to_the_slab_Å": {"Ru1–Ru(s)": [2.68, 2.74, 2.75], "N21–Ru(s)": [2.27], "N27–Ru(s)": [2.07], "C32–Ru(s)": [2.19, 2.2, 2.42], "O33–Ru(s)": [2.17], "C34–Ru(s)": [2.11, 2.15, 2.25], "O35–Ru(s)": [2.13]}, "own_bonds_Å": {"Ru1–N6": 2.18, "C2–N6": 1.45, "N6–C7": 1.33, "C7–C8": 1.5, "Ru1–N12": 2.13, "C7–N12": 1.35, "N12–C13": 1.45, "C17–N21": 1.47, "N21–C22": 1.37, "C22–C23": 1.51, "C22–N27": 1.32, "N27–C28": 1.45, "Ru1–C32": 1.88, "C32–O33": 1.25, "Ru1–C34": 1.99, "C34–O35": 1.27}, "bader_charge_e": -1.38, "bader_charges_e": {"Ru1": 0.78, "C2": 0.36, "N6": -1.12, "C7": 1.01, "C8": 0.01, "N12": -1.09, "C13": 0.35, "C17": 0.29, "N21": -1.06, "C22": 0.99, "C23": 0.02, "N27": -1.13, "C28": 0.35, "C32": 0.41, "O33": -1.08, "C34": 0.3, "O35": -1.07}, "work_function_eV": {"the_layer_alone": 3.79, "with_it": 3.51}, "wavenumbers_cm-1": "65i 49 66 68 91 99 100 105 113 121 124 130 135 155 156 177 184 197 202 213 219 255 260 277 279 284 287 317 335 358 366 371 397 399 420 432 471 504 521 531 540 549 557 603 609 784 795 927 950 996 1004 1022 1039 1064 1070 1085 1086 1094 1111 1126 1130 1134 1174 1316 1339 1341 1343 1356 1372 1388 1390 1401 1405 1413 1417 1420 1426 1432 1436 1441 1449 1450 1462 1472 1487 1513 1531 2819 2884 2887 2897 2941 2944 2945 2949 2964 2986 3006 3015 3024 3030 3054 3059 3074 3084", "to_the_nearest_spectators_Å": ["H20–H(l) 1.74", "H30–H(l) 1.91", "H18–H(l) 2.02"], "structure_Å": "Ru1 0.00 0.00 2.34; C2 -0.68 2.15 4.85; H3 -0.55 2.21 5.95; H4 -1.75 2.32 4.62; H5 -0.12 2.98 4.40; N6 -0.20 0.90 4.32; C7 -0.48 -0.28 4.86; C8 -1.21 -0.50 6.15; H9 -2.24 -0.83 5.94; H10 -1.26 0.42 6.75; H11 -0.73 -1.29 6.74; N12 -0.10 -1.28 4.04; C13 -0.60 -2.62 4.29; H14 -1.68 -2.71 4.09; H15 -0.41 -2.94 5.33; H16 -0.08 -3.33 3.64; C17 2.59 1.78 3.18; H18 3.60 2.19 3.27; H19 2.23 1.49 4.18; H20 1.90 2.56 2.84; N21 2.53 0.65 2.24; C22 2.83 -0.56 2.81; C23 3.32 -0.63 4.23; H24 3.85 -1.57 4.41; H25 2.49 -0.55 4.95; H26 4.02 0.19 4.43; N27 2.73 -1.66 2.07; C28 2.53 -2.94 2.71; H29 2.42 -2.88 3.80; H30 3.33 -3.66 2.46; H31 1.59 -3.37 2.31; C32 -1.62 -0.70 1.68; O33 -2.62 -1.30 2.13; C34 -0.12 1.82 1.53; O35 -0.08 2.96 2.07; Ru(s) -0.02 -1.48 0.04; Ru(s) -1.41 0.88 0.16; Ru(s) 1.46 0.84 0.25; Ru(s) 2.70 -1.52 0.01; Ru(s) -2.74 -1.50 -0.02; Ru(s) -0.02 3.27 -0.04; H(l) 2.79 3.79 1.99; H(l) 5.05 -2.83 2.40; H(l) 5.47 2.01 2.52"}}, "notes": ["Ru(Me-amd)2(CO)2* is bound differently on the clean face (Ru to 2 Ru; N to 1 Ru (×3); H to 1 Ru; N to 2 Ru; C to 1 Ru), so the two faces' values are of unlike states.", "The two faces' tops are bound in unlike ways, so their difference includes a change of path.", "Where a top lies below the reactants or the products, the barrier is only the rise to the higher of those.", "In RPBE the reactant lies above the free molecule at this structure, so barriers and rates from that state mean little there."], "doubts": ["The barrier to getting through the layer from the gas has no estimate here, and may be what limits this step."], "run_times": ["a search for a fragment's layers with the learned potential PET-MAD (200 atoms): 6,570 s on 16 vCPUs (AMD EPYC).", "anneals by molecular dynamics, and relaxations with a learned potential, and not DFT (132 atoms): 77 s on one shared H100.", "relaxations with a learned potential, and not DFT (132 atoms): 1 s on one shared H100.", "rev-vdW-DF2 relaxation of a slab in our DFT code, 4 runs (132 atoms): 134 to 305 s each on 16 vCPUs (AMD EPYC, Intel Xeon).", "rev-vdW-DF2 single point on a slab in our DFT code, with a search for lower electronic states, 3 runs (132 atoms): 60 to 1,192 s each on 16 vCPUs (AMD EPYC).", "a search for a fragment's poses with the learned potential PET-MAD (135 atoms): 962 s on 16 vCPUs (AMD EPYC).", "a search for a step's saddles with the learned potential PET-MAD, 3 runs (135 to 167 atoms): 1,242 to 5,186 s each on 16 vCPUs (AMD EPYC).", "a search for a fragment's poses among spectators with the learned potential PET-MAD (167 atoms): 2,745 s on 16 vCPUs (AMD EPYC).", "rev-vdW-DF2 search for a saddle and its ends in our DFT code, with the learned potential PET-MAD choosing the steps (167 atoms): 6,721 s on 16 vCPUs (AMD EPYC).", "r²SCAN+rVV10 single point on a slab in our DFT code, with a search for lower electronic states, 2 runs (132 to 167 atoms): 427 to 478 s each on 16 vCPUs (AMD EPYC).", "optB88-vdW single point on a slab in our DFT code, with a search for lower electronic states, 2 runs (132 to 167 atoms): 161 to 184 s each on 16 vCPUs (AMD EPYC).", "RPBE single point on a slab in our DFT code, with a search for lower electronic states, 2 runs (132 to 167 atoms): 101 to 132 s each on 16 vCPUs (AMD EPYC).", "a run of our DFT code that needed more memory (167 atoms): 730 s on 16 vCPUs (Intel Xeon).", "rev-vdW-DF2 single point on a slab in our DFT code, with a search for lower electronic states (167 atoms): 527 s on 32 vCPUs (AMD EPYC).", "rev-vdW-DF2 force constants of an adsorbate by finite differences in our DFT code, 6 runs (167 atoms): 1,373 to 3,939 s each on 16 vCPUs (AMD EPYC, Intel Xeon)."]}